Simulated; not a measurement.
{"formula": "NaAuSn", "space_group": "Pnma", "property": "Bader charges", "method": {"name": "r²SCAN, with Bader's analysis of the density", "program": "our DFT code", "known_error": "In our tests on over 100 crystals, our DFT code's and VASP's mean charges of an element differed by 0.01 e in the median, and by about 0.3 e at most, in perchlorates, where our DFT code's match a calculation with all the electrons."}, "notes": ["A Bader charge is not an oxidation state: in a salt it's usually smaller, and in an alloy it also counts how the atoms share the space.", "Our own script averages the atoms' charges, and gives any maximum of the density on a bond between two like atoms of a non-metal or metalloid to those atoms.", "Electrons between the atoms, as in an electride, count as an atom's unless the density has a maximum there.", "The values leave out spin–orbit coupling."], "caution": "The crystal's structure or ground state is in some doubt; see the notes after the results.", "values": {"mean_charges_e": {"Na": 0.82, "Au": -1.11, "Sn": 0.29}, "mean_basin_volumes_Å3": {"Na": 9.7, "Au": 32.9, "Sn": 27.4}}, "structure": {"cell": {"a": 7.513, "b": 4.601, "c": 8.099}, "sites": [["Na", "4c", 0.0155, 0.25, 0.1741], ["Au", "4c", 0.2939, 0.25, 0.8779], ["Sn", "4c", 0.1627, 0.25, 0.5639]], "relaxed_in": "r²SCAN", "starting_structure": "a measured one from the Crystallography Open Database"}, "ground_state": {"method": "r²SCAN", "program": "our DFT code", "energy_above_hull_meV_per_atom": 0, "magnetic_order": "none"}, "notes_on_the_results": {"notes": ["The remaining notes are on the crystal's structure and ground state.", "Learned potentials relaxed some other structures of this formula and put them higher, and DFT didn't calculate them, so one may still be lower."]}, "run_times": {"this_property": ["Our DFT code, r²SCAN single point with Bader charges (12 atoms, 320 k-points): 14 s on 16 vCPUs (AMD EPYC)."]}}